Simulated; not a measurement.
{"formula": "Sc2O2S", "space_group": "P-3m1", "property": "large polarons", "method": {"name": "r²SCAN, by Fröhlich's model and Feynman's solution of it, from the band masses, the Born charges and the vibrations at Γ", "program": "dft", "known_error": "In our tests on six simple semiconductors and halides, the electrons' coupling lay within 20% of the value that follows from measurements in five (listed by Devreese, arXiv:cond-mat/0004497) and was half of it in CuCl (whose measured phonon we took from memory), and holes, edges of d or f bands and compounds of Pb, Bi or Po weren't tested."}, "notes": ["Masses are in electron masses, at the polar phonons' energy from each band edge, and α is the Fröhlich coupling. The model leaves out short-range forces, which can trap a carrier whatever its α.", "The remaining notes are on the crystal's structure and ground state.", "The gap in r²SCAN is typically 20 to 30% too narrow, by our tests."], "structure": {"cell": {"a": 3.531, "c": 6.257}, "sites": [["Sc", "2d", "1/3", "2/3", 0.2866], ["O", "2d", "1/3", "2/3", 0.6294], ["S", "1a", 0, 0, 0]], "relaxed_in": "r²SCAN", "starting_structure": "a calculated one from the Alexandria database"}, "values": {"electron_frohlich_coupling": 1.51, "electron_polaron_binding_meV": 105, "electron_polaron_mass_m_e": 1.1, "hole_frohlich_coupling": 1.75, "hole_polaron_binding_meV": 122, "hole_polaron_mass_m_e": null, "mean_longitudinal_polar_phonon_meV": 68}, "ground_state": {"method": "r²SCAN", "program": "dft", "energy_above_hull_meV_per_atom": 7, "magnetic_order": "none"}, "notes_on_the_results": {"notes": ["ε∞ is 5.82 and ε₀ is 17.9, and 1/ε∞ − 1/ε₀, as a mean over directions, is 0.116. The longitudinal polar modes that screen most lie between 40 and 77 meV.", "Electrons, at K: the conductivity mass is 0.84, and α uses ⟨√m⟩² = 0.83. Summed over the polar modes, α is 1.51, and with a mean phonon of 68 meV the length √(ħ/2mω) is 8.2 Å. The polaron is bound by 105 meV, and its mass is 1.1.", "Holes, at A: the conductivity mass is 0.84, and α uses ⟨√m⟩² = 1.1, over 2 bands. Summed over the polar modes, α is 1.75, and with a mean phonon of 68 meV the length √(ħ/2mω) is 7.1 Å. The polaron is bound by 122 meV, and its mass is 1.3. With the band's anisotropy, the coupling adds to the polaron's mass, to first order, as α = 2.23 would in a round band. The bands' mixing, which is left out, would make the polaron heavier. By direction and band, the masses run from about 0.36 to 11 or more, so one mass stands for them only roughly. The band is no ellipsoid, and by a rough estimate its warping could change the polaron's mass by over a fifth. So the polaron's mass counts as no value.", "Each band within 0.12 eV of an edge is calculated out to 0.4 Å⁻¹ from it, and interpolated smoothly between the calculated directions. The conductivity mass is from the carriers' mean squared speed in those bands, by Boltzmann's weights. Their kT is set to two fifths of the phonons' energy, so that a parabolic band's current would be carried at that energy.", "For the coupling and the range of masses, a band is taken as a parabola in each direction, which understates α and the polaron's mass where it flattens further out. Where it doesn't reach the phonons' energy, the parabola is fitted where it comes nearest to that, and is rough. In the coupling, a split-off band counts by its Boltzmann factor at 300 K, or is left out if it's over 0.04 eV away and flat in some direction. A polaron's mass is the conductivity mass times the factor that Feynman's whole solution gives for the ellipsoid that best fits its band.", "The remaining notes are on the crystal's structure and ground state.", "The crystal lies 7 meV per atom above another structure of this formula, a measured one (COD 1537470) in space group P6_3/mmc."]}, "run_times": {"this_property": ["r²SCAN DFPT Γ-point phonons, permittivity and Born charges with their ground state (5 atoms, 196 k-points, further k-points of its own for the field's response): 22 s on 4 vCPUs (Intel Xeon).", "r²SCAN single point with band energies, 2 runs (5 atoms, 196 k-points): 5 s (bands at 70 k-points) and 5 s (bands at 56 k-points) on 4 vCPUs (Intel Xeon).", "r²SCAN single point with band energies (5 atoms, 196 k-points, bands at 169 k-points): 19 s on 4 vCPUs (Intel Xeon).", "Together these used 3.4 vCPU-minutes."]}}